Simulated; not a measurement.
{"subject": "Segregation of Pd to the coincidence interface of Ru(0001) with Al-terminated α-Al2O3(0001)", "series": ["Guests at the coincidence interface of Ru(0001) with Al-terminated α-Al2O3(0001), in which the guest changes", "Pd at the interfaces of Ru (hcp), in which the other material or the faces that meet changes"], "method": "Plane-wave PAW r²SCAN, at a cutoff of 540 eV, with no spin–orbit coupling, zero-point energy or entropy. The periodic cell has 164 sites and one guest for every 0.76 nm² of the interface, 9.4 Å from its images. Its size is fixed, and its second interface, whose atoms are held, is 14.9 Å away across the Ru. The learned potential PET-MAD proposed forms at the interface from 19 starts. r²SCAN relaxed 4 of those forms, mostly the likeliest to be lowest. The perfect crystal, in a cell of 96 sites, was searched likewise. The starts had the guest both on sites and in holes, and an atom that it replaces goes to the perfect crystal. A guest beside a vacancy wasn't tried, and a large one may lie lower there. Nor was it tried on the sites of the Al2O3 or inside that, where it may lie lower. Relaxations ran to 0.015 eV/Å, looser than the program's default, on 6 k-points with a Gaussian smearing of 0.25 eV. Each energy is a single point on 31 k-points, at a smearing of 0.15 eV, with a search for lower electronic states, extrapolated to no smearing. In those the program solves a few k-points and interpolates to the rest, which isn't its default, and the search's trials take a coarser mesh. The other cells' meshes are about as dense. The other methods are such single points on r²SCAN's lowest structures, scaled to their own volume of Ru: PBEsol (510 eV, lengths × 0.9954) and RPBE (510 eV, lengths × 1.0116). Neighbours are an element's atoms up to 1.25 times as far as its nearest. A Bader charge is left out where the program warned that the basins are ill-defined. A segregation energy is a form's energy less that of the guest's lowest form in the perfect crystal, so a negative one means that the interface binds it. Whether the guest would dissolve or precipitate isn't tested.", "known_errors": "In our tests on 6 cases at interfaces, twice the area moved the lowest segregation energy by 0.04 eV on average (8% of the mean size, and at most 0.11 eV), and the change in the work of separation by 0.07 eV on average (8% of the mean size, and at most 0.18 eV). Harder searches on other potentials found a form over 0.05 eV lower, in the bulk or at the interface, in none of 20 random cases, and on the faces in 4 of 20. None of those tests had a compound wire or SiO2. ", "lab_check": "Too few measurements could be compared to pass or fail our segregation energies at interfaces. Against the only one, a loosely measured enthalpy at Al's interface with Al₂O₃, r²SCAN bound the guest too weakly, by 57% of the measured size.", "clean_interface": {"method": "r²SCAN", "surface_cells_of_wire_and_partner": [3, 1], "angle_between_their_shortest_lattice_vectors_deg": 30.0, "wire_strain_percent": 0, "partner_principal_strains_percent": [-1.6, -1.6], "wire_thickness_A": 14.9, "partner_thickness_A": 9.7, "wire_atoms_in_a_full_layer": 12, "wire_atoms_added_at_the_interface": 0, "wires_outer_layers": [{"atoms": 12, "spacing_from_the_partners_first_layer_A": 1.98}], "pairs_across_the_interface": {"Ru-Al": {"shortest_A": 2.57, "within_3.2_A": {"pairs_per_nm2": 15.8, "mean_A": 2.57}}, "Ru-O": {"shortest_A": 2.3, "within_2.54_A": {"pairs_per_nm2": 15.8, "mean_A": 2.3}}}, "work_of_separation_J_m2": 1.55, "work_of_parting_one_layer_within_the_wire_J_m2": 6.49, "found_by": "learned potentials' searches over translations and the number of the wire's atoms, with the lowest forms relaxed in r²SCAN. The orientation and termination were chosen, and the interface was kept sharp.", "works_between_the_materials": "They're of this form in a slab with the oxide's far face bare, since a second interface raises them."}, "in_the_perfect_crystal": [{"form": "in place of Ru", "r²SCAN": {"site_without_the_guest": {"neighbours": "12 Ru at a mean 2.67 Å", "Voronoi_volume_A3": 13.5}, "guest_to_neighbours_A": {"Ru": [2.67, 2.67, 2.67, 2.67, 2.67, 2.67, 2.72, 2.72, 2.72, 2.72, 2.72, 2.72]}, "guest_Voronoi_volume_A3": 13.9, "largest_move_of_the_host_A": 0.03, "guest_Bader_charge_e": -0.28}}], "at_the_interface": [{"form": "in place of Ru, 1.0 Å from the plane", "such_places_per_nm2": 15.79, "r²SCAN": {"site_without_the_guest": {"neighbours": "1 O at a mean 2.30 Å, 9 Ru at a mean 2.66 Å and 1 Al at a mean 2.57 Å", "Voronoi_volume_A3": 13.2}, "guest_to_neighbours_A": {"O": [2.37], "Al": [2.49], "Ru": [2.65, 2.66, 2.66, 2.66, 2.68, 2.68, 2.69, 2.82, 2.82]}, "guest_Voronoi_volume_A3": 13.9, "largest_move_of_the_host_A": 0.14}}, {"form": "in place of Ru, 3.0 Å from the plane", "such_places_per_nm2": 5.26, "r²SCAN": {"site_without_the_guest": {"neighbours": "12 Ru at a mean 2.66 Å", "Voronoi_volume_A3": 13.4}, "guest_to_neighbours_A": {"Ru": [2.66, 2.66, 2.66, 2.69, 2.69, 2.69, 2.72, 2.72, 2.72, 2.72, 2.72, 2.72]}, "guest_Voronoi_volume_A3": 13.9, "largest_move_of_the_host_A": 0.05, "guest_Bader_charge_e": -0.25}}, {"form": "in place of Ru, 3.0 Å from the plane", "such_places_per_nm2": 5.26, "r²SCAN": {"site_without_the_guest": {"neighbours": "12 Ru at a mean 2.65 Å", "Voronoi_volume_A3": 13.2}, "guest_to_neighbours_A": {"Ru": [2.6, 2.6, 2.6, 2.67, 2.67, 2.67, 2.71, 2.71, 2.72, 2.72, 2.72, 2.72]}, "guest_Voronoi_volume_A3": 13.5, "largest_move_of_the_host_A": 0.05, "segregation_energy_eV": 0.53}}, {"form": "in place of Ru, 3.0 Å from the plane", "such_places_per_nm2": 5.26, "r²SCAN": {"site_without_the_guest": {"neighbours": "12 Ru at a mean 2.65 Å", "Voronoi_volume_A3": 13.2}, "guest_to_neighbours_A": {"Ru": [2.6, 2.6, 2.6, 2.67, 2.67, 2.67, 2.71, 2.72, 2.72, 2.72, 2.72, 2.72]}, "guest_Voronoi_volume_A3": 13.5, "largest_move_of_the_host_A": 0.05, "segregation_energy_eV": 0.53}}], "cohesion": {"method": "The cell is parted between its two materials by 13 Å of vacuum, with a dipole correction, and relaxed. The change in the work of separation is the guest's energy on the faces less that in its lowest form at the interface (Rice and Wang's measure), so a positive one strengthens it and a negative one embrittles it. This is ideal brittle parting, with no plasticity, and it matters only as far as the guest gathers there. r²SCAN relaxed 1 of the potential's forms on the faces. The two materials stay joined at the cell's second interface.", "lab_check": "This sort missed its lab check, of the sign of a guest's effect on adhesion. With the guest in the lowest form that counted on either face, r²SCAN (in some cases r²SCAN+rVV10) had the right sign in 12 of 13 cases where it lowers a measured adhesion, and in 6 of 11 where it raises one (3 of 11 before we found values on oxides' faces unsound, and stopped counting them). With the guest kept on the wire's face those were 9 of 13 and 9 of 11. Most of the measurements are loose, and a bare face can be far more reactive than a real one.", "with_the_guest_on_the_face_of_the_wire": {"form": "in place of Ru, 0.2 Å beyond the outermost plane of the face of Ru", "r²SCAN": {"site_without_the_guest": {"neighbours": "9 Ru at a mean 2.66 Å"}, "guest_to_neighbours_A": {"Ru": [2.73, 2.73, 2.73, 2.75, 2.75, 2.75, 2.75, 2.75, 2.75]}, "largest_move_of_the_host_A": 0.04, "guest_Bader_charge_e": -0.31, "change_in_work_function_eV": 0.01, "segregation_energy_eV": -0.91}, "at_this_coverage": {"r²SCAN": {"J_m2": -0.09, "percent_of_the_clean_work": -6.1}}}, "with_the_guest_on_the_face_of_the_other_material": "No value is given. In this cell a guest there can trade electrons with the wire, through the second interface, which it couldn't once they were parted. "}, "structure": {"about": "The lowest form at the interface, relaxed in r²SCAN, in Å, from the guest outwards. The interface is normal to z.", "cell": [[8.113, 4.684, 0.0], [-8.113, 4.684, 0.0], [0.0, 0.0, 24.559]], "atoms": "Pd 0.00 0.00 0.00; O 0.03 -0.07 2.37; Al -1.38 0.79 1.92; Ru -0.03 -1.54 -2.16; Ru 1.32 0.80 -2.16; Ru -1.38 -2.27 -0.08; Ru 1.27 2.34 -0.08; Ru -1.39 0.80 -2.14; Ru 1.26 -2.37 -0.07; Ru 2.69 0.09 -0.07; Ru -1.39 2.45 -0.07; Ru -2.82 -0.01 -0.07; O -1.36 -2.19 2.24; O 1.19 2.32 2.24; O 1.18 -2.35 2.24; O 2.69 0.15 2.24; Al 1.32 0.80 3.25; O -1.35 2.49 2.23; Al 2.66 -1.54 1.93; O -2.86 -0.01 2.23; Ru 2.66 -1.53 -2.10; Ru -2.73 -1.53 -2.12; Ru -0.04 3.13 -2.12; Al -0.04 -1.53 3.52; Ru -0.04 0.02 -4.26; Al -2.74 -1.54 3.22; Al -1.39 -3.88 1.93; Al 2.66 3.14 1.93; Ru 1.32 -3.89 -2.13; Ru 4.03 0.81 -2.13; Ru 0.02 4.66 -0.07; Ru -4.04 2.33 -0.07; Ru -4.03 -2.35 -0.07; O 1.34 -0.66 4.43; Ru -4.10 0.80 -2.13; O 0.05 1.54 4.43; Al -0.03 3.14 3.49; O -1.49 -0.81 4.42; Ru 2.67 0.02 -4.27; Ru 1.32 -2.32 -4.27; Ru -1.39 -2.33 -4.27; Ru 1.32 2.37 -4.27; Ru -2.74 0.02 -4.26; Ru -1.39 2.37 -4.27; O -4.00 2.27 2.23; O 0.06 4.61 2.23; O 4.11 2.27 2.23; Al 1.31 -3.88 3.22; Ru 5.30 0.00 -0.08; O 2.59 1.55 4.40; Al 4.02 0.80 3.49; O 0.04 -3.16 4.40; Al -4.09 0.80 3.48; O -2.73 1.68 4.39; Ru -5.45 0.10 -0.08; Al -1.39 0.81 5.35; O 5.24 -0.01 2.23; O -5.42 0.15 2.23; Ru 5.37 -1.53 -2.13; O -2.73 -3.01 4.39; O 2.58 -3.14 4.39; O -4.02 -0.82 4.39; Ru -5.44 -1.53 -2.11; Al 1.32 0.80 5.85; O 4.10 -0.82 4.39; Al 2.67 -1.54 5.35; Ru 4.02 -2.32 -4.25; Ru -4.09 -2.32 -4.25; Al 5.37 -1.54 3.22; Ru -0.03 -1.54 -6.39; Ru 1.32 0.80 -6.40; Ru -1.39 0.80 -6.40; O -0.14 0.06 6.61; Al -2.73 -1.53 5.84; Al -1.39 -3.88 5.35; Ru 5.37 0.02 -4.25; Ru -5.44 0.02 -4.25; Ru 6.72 0.80 -2.11; Ru 2.67 -1.54 -6.39; O -1.37 2.26 6.60; Ru -0.04 3.15 -6.38; O 1.40 -2.25 6.61; Ru -2.74 -1.54 -6.39; O -2.66 0.10 6.61; Al 1.32 -3.88 5.84; O 2.70 -0.09 6.61; O -1.36 -2.43 6.60; O 1.41 2.44 6.61; Ru 4.02 0.80 -6.39; Ru 1.32 -3.88 -6.40; Ru -1.39 -3.88 -6.40; Ru -4.09 0.80 -6.39; Al -5.44 -1.54 5.35; Al -0.03 -1.54 7.67; O 6.64 -0.80 4.39; O 3.92 -2.28 6.60; O 3.92 2.40 6.60; Al 5.38 -1.54 5.84; Al -1.39 0.80 7.93; O -6.78 -0.66 4.39; Al -0.03 3.15 7.67; Ru 5.37 -1.54 -6.40; Al 2.67 -1.54 7.93; Ru -0.04 0.02 -8.52; Ru -5.44 -1.54 -6.40; O -5.42 -0.09 6.60; O 5.46 0.10 6.60; Al 4.02 0.80 7.67; Al -4.09 0.80 7.67; O 1.28 -0.81 8.77; O -1.32 -0.76 8.77; O -0.06 1.65 8.77; Al -1.39 -3.88 7.93; Ru 1.32 -2.32 -8.54; Ru 2.67 0.02 -8.54; Ru -1.39 -2.32 -8.54; Ru 1.32 2.36 -8.54; Ru -1.39 2.36 -8.54; Ru -2.74 0.02 -8.54; Ru 8.07 0.02 -4.25; O -0.06 -3.04 8.77; O 2.74 1.58 8.77; O -2.78 1.53 8.77; Al 1.32 0.80 9.39; O 3.99 -0.70 8.77; O 1.28 3.87 8.77; O -1.32 3.92 8.77; Ru 4.02 -2.32 -8.53; O -4.12 -0.70 8.77; Al -5.44 -1.54 7.93; Ru -4.09 -2.32 -8.53; Al -2.74 -1.54 9.39; Ru 5.37 0.02 -8.53; Ru -5.44 0.02 -8.53; Al 1.32 -3.88 9.39; O 7.97 0.06 6.60; O 5.34 1.53 8.77; O -5.37 1.58 8.77; Ru -0.03 -1.54 -10.66; Ru -1.38 0.80 -10.66; Ru 1.32 0.80 -10.69; Al 5.37 -1.54 9.39; Ru 2.67 -1.54 -10.65; Ru -0.03 3.15 -10.65; Ru -2.74 -1.54 -10.68; Ru 4.02 0.80 -10.65; Ru -1.39 -3.88 -10.66; Ru -4.09 0.80 -10.65; Ru 1.32 -3.88 -10.69; Ru 8.08 0.02 -8.53; Ru -0.04 0.02 11.84; Ru 5.37 -1.54 -10.69; Ru -5.44 -1.54 -10.66; Ru 1.32 -2.31 11.84; Ru 2.68 0.02 11.84; Ru -1.38 -2.32 11.84; Ru 1.32 2.37 11.84; Ru -1.38 2.36 11.84; Ru -2.74 0.03 11.84; Ru 4.02 -2.32 11.84; Ru 4.02 2.36 11.84; Ru 5.37 0.03 11.84; Ru -5.43 0.02 11.84; Ru 8.07 0.02 11.84"}, "run_times": ["relaxations with the learned potential PET-MAD, which propose the guest's sites, 3 runs (96 to 164 atoms): 105 to 264 s each on 16 vCPUs (AMD EPYC, Intel Xeon).", "r²SCAN relaxation, 10 runs (96 to 164 atoms): 108 to 2,380 s each on 8 vCPUs (AMD EPYC, Intel Xeon).", "r²SCAN single point, with a search for lower electronic states, in the DFT code, 7 runs (96 to 164 atoms): 428 to 1,401 s each on 16 vCPUs (AMD EPYC, Intel Xeon).", "PBEsol stresses of the perfect crystal, for its lattice, in the DFT code (2 atoms): 13 s on 16 vCPUs (AMD EPYC).", "PBEsol single point, with a search for lower electronic states, in the DFT code, 2 runs (96 atoms): 361 to 530 s each on 8 vCPUs (AMD EPYC, Intel Xeon).", "RPBE stresses of the perfect crystal, for its lattice, in the DFT code (2 atoms): 13 s on 16 vCPUs (AMD EPYC).", "RPBE single point, with a search for lower electronic states, in the DFT code, 2 runs (96 atoms): 391 to 551 s each on 8 vCPUs (AMD EPYC, Intel Xeon).", "PBEsol single point, with a search for lower electronic states, in the DFT code, 2 runs (164 atoms): 908 to 2,183 s each on 16 vCPUs (Intel Xeon).", "PBEsol single point, with a search for lower electronic states, in the DFT code, 2 runs (164 atoms): 27 to 37 s each on one H200.", "RPBE single point, with a search for lower electronic states, in the DFT code, 2 runs (164 atoms): 811 to 2,131 s each on 16 vCPUs (Intel Xeon).", "RPBE single point, with a search for lower electronic states, in the DFT code, 2 runs (164 atoms): 28 to 42 s each on one H200.", "r²SCAN relaxation (164 atoms): 19 s on one H200.", "r²SCAN relaxation, 2 runs (164 atoms): 411 to 452 s each on 16 vCPUs (AMD EPYC).", "r²SCAN single point, with a search for lower electronic states, in the DFT code (164 atoms): 70 s on one H200.", "r²SCAN single point, with a search for lower electronic states, in the DFT code, in which at least one calculation stopped for want of memory: 183 s on 16 vCPUs (AMD EPYC).", "r²SCAN single point, with a search for lower electronic states, in the DFT code (164 atoms): 725 s on 32 vCPUs (AMD EPYC)."]}